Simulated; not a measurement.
{"formula": "EuB2Se4", "space_group": "I422", "property": "effective masses", "method": {"name": "r²SCAN without spin–orbit coupling or phonons, as the bare bands' conductivity masses, averaged over each edge's carriers at 300 K", "program": "The DFT code and BoltzTraP2 26.3.1", "known_error": "Our tests don't cover masses that fail their checks, or that are from a gap under 0.1 eV."}, "notes": ["Carrier masses, by BoltzTraP2 on the DFT code's bands in r²SCAN without spin–orbit coupling, whose gap is 0.08 eV. They are averaged over the carriers in all of a band edge's valleys at 300 K, with one relaxation time. Below, k is in the reciprocal axes of the conventional cell. The figures in these notes are only a guide, and aren't given as values.", "Values are capped at 50 mₑ. A heavier mass is only rough, and the interpolation's noise can make it far too light.", "r²SCAN puts europium's filled 4f states too high, so the holes here may be theirs where a real crystal's aren't.", "The remaining notes are on the crystal's structure and ground state.", "r²SCAN can make the volume of a compound of divalent Eu 5% too small.", "r²SCAN puts europium's filled 4f states too high, so the real gap may be much wider than r²SCAN's.", "r²SCAN can choose the wrong magnetic order, or give one to a crystal that really has none."], "caution": "Some of these results are doubtful; see the notes after them.", "values": {"electron_mass_mₑ": null, "hole_mass_mₑ": null}, "structure": {"cell": {"a": 7.48, "c": 5.531}, "sites": [["Eu", "2a", 0, 0, 0], ["B", "4c", 0, 0.5, 0], ["Se", "8j", 0.1462, 0.6462, 0.25]], "relaxed_in": "r²SCAN", "starting_structure": "a calculated one, made by putting other elements into a structure from the Materials Project or the Crystallography Open Database and relaxing it with the learned potential PET-OMat"}, "ground_state": {"method": "r²SCAN", "program": "dft", "energy_above_hull_meV_per_atom": 36, "magnetic_order": "ferromagnetic", "kind_of_order_is_decided_in_this_method": false}, "notes_on_the_results": {"notes": ["Electrons, whose edge lies at the zone-boundary point k = (1, 0, 0): 0.42 mₑ in the ab plane and 0.53 along c, with a harmonic mean of 0.45. Their density-of-states mass, that of one band with both spins which would hold as many carriers as all their valleys do, is 0.27 mₑ. At the edge's own wavevector, the next band of its spin lies 1.82 eV higher. Among the states within 0.1 eV of the edge, that vertical distance falls to about 1.55 eV. The other spin's edge lies about 0.21 eV higher.", "Holes, whose edge lies at the zone-boundary point k = (1, 0, 0): 54 mₑ in the ab plane and 53 along c, with a harmonic mean of 54. Their density-of-states mass, that of one band with both spins which would hold as many carriers as all their valleys do, is 14.1 mₑ. At the edge's own wavevector, the next band of its spin lies 0.08 eV lower. Among the states within 0.1 eV of the edge, that vertical distance falls to zero. The other spin's edge lies about 1.65 eV lower.", "With a gap under 0.1 eV the masses are unsure, since a slight error in the levels could close it, or change a light mass greatly.", "A check of the slopes at some points suggests that the interpolation makes the holes about 13% too heavy.", "The remaining notes are on the crystal's structure and ground state.", "The magnetic order is undecided, since the lowest states are too close to rank with confidence.", "The gap depends on the order: in r²SCAN and on the same k-points, another state, with opposed spins and no net moment, has a gap of 0.21 eV."]}, "run_times": {"this_property": ["r²SCAN single point with band energies, 6 runs (7 atoms, 768 k-points, spin-polarised): from 18 s (bands at 19 k-points) to 65 s (bands at 320 k-points) on 16 vCPUs (Intel Xeon), summing to 3.5 min.", "BoltzTraP2, band interpolation and Boltzmann transport (7 atoms, 9 bands, 138 irreducible k-points): 11 s on 4 vCPUs (Intel Xeon).", "Together these used 57 vCPU-minutes."]}}